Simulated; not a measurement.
{"formula": "Ti3NbIr2", "space_group": "Cmmm", "property": "electric field gradients and quadrupole couplings", "method": {"name": "r²SCAN", "program": "dft", "known_error": "These runs use's own PAW data, which differ from the ground state's."}, "notes": ["The gradients are for atoms at rest. Vzz is the tensor's principal value of largest size. A coupling is the size of eQVzz/h, for the isotope's tabulated quadrupole moment Q (Stone, IAEA, INDC(NDS)-0833, 2021). A site's number counts its element's sites in the structure's order.", "Spin–orbit coupling is left out, which can move the gradients at and beside Ir. In our tests it moved some heavy elements' by next to nothing, and Bi's in Bi₂Se₃ by over half."], "caution": "Some of these results are doubtful; see the notes after them.", "values": {"sites": {"Ti1": {"Vzz_1e21_V_per_m2": 1.03, "asymmetry": 0.13, "isotope": "49Ti", "quadrupole_coupling_size_MHz": 6.14, "highest_NQR_line_MHz": 1.31}, "Ti2": {"Vzz_1e21_V_per_m2": -0.55, "asymmetry": 0.83, "isotope": "49Ti", "quadrupole_coupling_size_MHz": 3.3, "highest_NQR_line_MHz": 0.655}, "Nb": {"Vzz_1e21_V_per_m2": -5.33, "asymmetry": 0.24, "isotope": "93Nb", "quadrupole_coupling_size_MHz": 41.2, "highest_NQR_line_MHz": 6.84}, "Ir": {"Vzz_1e21_V_per_m2": 14.0, "asymmetry": 0.06, "Vzz_axis": "along c", "isotope": "191Ir", "quadrupole_coupling_size_MHz": 276, "highest_NQR_line_MHz": 138}}}, "structure": {"cell": {"a": 4.464, "b": 13.468, "c": 3.065}, "sites": [["Ti", "2a", 0, 0, 0], ["Ti", "4i", 0, 0.3316, 0], ["Nb", "2c", 0.5, 0, 0.5], ["Ir", "4j", 0, 0.1685, 0.5]], "relaxed_in": "r²SCAN", "starting_structure": "a calculated one from the Alexandria database"}, "ground_state": {"method": "r²SCAN", "program": "dft", "energy_above_hull_meV_per_atom": null, "magnetic_order": "none"}, "notes_on_the_results": {"notes": ["By Löwdin's projections in the DFT code, Ir's d orbitals hold 7.97 electrons, and dxy + dx²−y² − (dxz + dyz)/2 − dz² is +0.04, with z along the axis of Vzz. These counts move charge from anions to cations, so they compare only between sites with like neighbours, and to about 0.03 electron. A positive imbalance makes Vzz more positive, but uneven p orbitals, which aren't counted, often outweigh it.", "The gradient at Ir is less sure than the known error says.", "At Ti1, Ti2 and Nb, a coarser mesh of k-points may change the gradient by up to a quarter, or by 0.04 × 10²¹ V/m² where it is small.", "Where the asymmetry is near 1, Vzz's sign and axis say little.", "The remaining notes are on the crystal's structure and ground state.", "We don't give the energy above the hull, which is in doubt."]}, "run_times": {"this_property": ["r²SCAN single point with electric field gradients (6 atoms, 4,104 k-points): 76 s on 4 vCPUs (Intel Xeon).", "r²SCAN single point with electric field gradients on a coarser k-mesh as a check (6 atoms, 2,112 k-points): 22 s on 4 vCPUs (Intel Xeon).", "r²SCAN single point (6 atoms, 972 k-points): 30 s on 4 vCPUs (AMD EPYC).", "Together these used 8.5 vCPU-minutes."]}}